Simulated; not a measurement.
{"title": "Selective deposition: a molecule's loss from a full layer of APTES [(3-aminopropyl)triethoxysilane] on bare W(110), by heat", "notation": "A star marks what is bound to the surface. Where an atom or a bond is called the face's, it may be the layer's.", "scope": "Only a few sorts of loss were searched, and “the by-product” is whatever leaves the layer. The molecule's going back as it came isn't among them. What a scission leaves on the metal wasn't followed further.", "series": [{"series": "Selective deposition: a molecule's loss from a layer of APTES [(3-aminopropyl)triethoxysilane] on each surface, by heat", "what_changes": "the surface"}, {"series": "Selective deposition: a molecule's loss from a layer of each inhibitor on bare W(110), by heat", "what_changes": "the inhibitor"}], "method": {"slab": "The slab was cut from the bulk crystal, with 4 atomic layers. The lowest 2 are held at the bulk's places. Its pattern was then repeated in a wider cell. It carries a layer of SiC₇H₁₈NO₂ and C₂H₅O from APTES, held by Si–W, O–W and N–W bonds (APTES → SiC₇H₁₈NO₂* + C₂H₅O*), with 2 in the cell, or 1.3 per nm². Learned potentials proposed that packing, and it's full by our own criterion. For each sort of loss up to three molecules were tried, from the half that the potential finds better held (or the nearest pairs, for a disulfide), and the easiest is given. A weaker one may go sooner, and the last ones later. For this record DFT relaxed all but the 42 held atoms of the slab's 158 (W₈₄Si₂C₁₈H₄₆N₂O₆), in a periodic cell of 12.94 by 12.94 Å at 118° (1.48 nm²) that is 30 Å high.", "dft": "Plane-wave PAW DFT, with a cutoff of 540 eV (around which the plane waves fade out), a 2×2 mesh of k-points shifted from Γ by 0.5 and 0.5 of a step, Gaussian smearing of 0.2 eV and a dipole correction. Structures were converged on r²SCAN+rVV10's own forces, to 0.03 eV/Å unless a doubt says otherwise, by our optimiser, in which a learned potential only chooses the next point. Each energy is then a single point with a search for lower electronic states, magnetic ones included. The values in optB88-vdW, rev-vdW-DF2 and RPBE are such single points on r²SCAN+rVV10's structures, and not those methods' own minima or saddles. RPBE has no dispersion term, so can put a state that dispersion binds, as it does a large adsorbed molecule, far too high.", "search_for_reactions": "The sorts of reaction were chosen by rule, from the molecule's groups and the face's sites. Each was searched with the potential PET-MAD (PET-MAD-S 1.6, learned from r²SCAN without spin), with D3(BJ) added, from many conformers at a few sites of each kind, by climbing from half-made bonds and by driving them. DFT followed the likeliest paths of the likeliest sorts, going by their tops and by how firmly their products are held. A product is its own path's, and a lower one may lie at another site. A saddle has a negative curvature in DFT, and was followed down on both sides. No barrier was searched for between the layer and a path's own start. A lower path, or another reaction altogether, may exist.", "warnings": "The optimiser's points go through the program's interface for dynamics, which can warn of a trajectory's energy whenever the search jumps to an unrelated structure. A real change of electronic state at a given structure shows against its single point, and is then listed as a doubt.", "states": "All of these are r²SCAN+rVV10's, unless a key names another method. An atom's number is its place in the cell, and a bonded neighbour is any atom within about 1.3 times the sum of the covalent radii, which at a saddle can be a mere contact. Energies count from the surface before the step, with any arriving gas far away. An imaginary wavenumber is from DFT's curvature along a direction that the optimiser's model gave, so its size is a lower limit. The dipole is the whole cell's, and is positive where its positive end is on top. Lists of vibrations hold the other atoms still, and so can give a smaller imaginary one. Positions are those of the molecule and the atoms that hold it, with the vacuum along +z."}, "known_errors": ["This method's transition states missed our check against measurements: r²SCAN+rVV10 put 18 of 19, mostly of small molecules on silicon and metals, lower against the gas than experiments do, and was off by 0.38 eV on average (76% of their mean size, or 3.7 decades in a rate at 250 °C), and rev-vdW-DF2 by 0.30 eV (59%). A second check judged r²SCAN+rVV10's mean errors by pass marks that we fixed beforehand. Its measurements are mostly of small molecules, and its desorptions mostly of weakly bound ones, near 200 K. The 55 free-energy barriers to desorption from metals were 22% off, mostly too high, which passes, but is no better than guessing one value for all (rev-vdW-DF2 was 30% off, mostly too low, and misses). Without Au and Ag r²SCAN+rVV10's error is 32%, which would miss. The 31 on bare oxides and graphite were 18% off, which passes (rev-vdW-DF2 was 29% off, and misses). The 20 prefactors of desorption were 1.5 decades off, mostly too high, which only just passes, but is no better than guessing one value for all. The 16 free-energy barriers to a first reaction on metals were 26% off, mostly too low, which misses (rev-vdW-DF2 was 26% off, mostly too low, and misses). The 14 free-energy barriers to a layer's decomposition on metals were 51% off, mostly too high, which misses, and is no better than guessing one value for all (rev-vdW-DF2 was 50% off, and misses). The worst was four times too high, in a perfect layer that left its fragments no free site, and 3 more layers gave no value. The 10 chances that a precursor reacts at a collision were 4.2 decades off, too high in 8, which misses, and is no better than guessing one value for all (rev-vdW-DF2 was 4.0 decades off, too high in 8, and misses). About half of those references are our estimates from the dose that saturates a face, whereas the calculation is for its best site. The 12 chances that H₂ or CH₄ reacts at a collision with a metal were 1.6 decades off, too high in 12, which passes (rev-vdW-DF2 was 1.0 decades off, too high in 10, and passes). The 43 full layers' densities were 27% off, which misses. On metals the outcome was right for 42 of 43 molecules that react on heating, and 18 of 27 that leave whole, which misses. Another 5 of its slowest cases hadn't ended. No rate was checked for a precursor of Mo, Ru or Hf, on a native oxide, or for any precursor on a layer.", "Outside the rates, energies are electronic ones, extrapolated to no smearing, with no zero-point, thermal or entropy terms and no spin–orbit coupling. They hold for this slab and coverage, and the slab's size wasn't varied for this case.", "The layer is one small, perfect patch, and its neighbours' rearranging adds noise to every energy. A molecule beside a gap, a step or an earlier loss may go much sooner. One that has made further bonds to the face or to its neighbours, which this layer leaves out, may go much later.", "These are calculated steps on ideal slabs, and no forecast of whether or where a film grows, even where the methods agree. A rule that we built on such steps called 22 of 50 published cases of selective deposition rightly (44%), where always saying “no selectivity” gets 25."], "doubts": ["Some of these results are doubtful; see the notes after them."], "reactions": [{"sort": "Si–C scission", "equation": "C₇H₁₈NO₂Si* → C₃H₈N* + C₄H₁₀O₂Si*", "reacting_bonds": {"where_the_path's_search_began": "with the C brought to a W atom bonded to one Si and ten W, for the first molecule that was tried", "bonds_to_break": ["Si89–C88"], "pairs_that_the_search_drew_together": ["C88–W80"], "bonds_free_to_break_or_stay": ["N85–W81", "O90–W75", "O93–W79"]}, "outcome": "One saddle was found on the path.", "values": [{"quantity": "energy of the highest saddle, from the surface before it", "eV": {"r²SCAN+rVV10": 1.02, "optB88-vdW": 1.03, "rev-vdW-DF2": 0.96, "RPBE": 0.95}, "agreement": "The slab's 3 methods with dispersion agree on the sign, and span 0.07 eV, or 7% of r²SCAN+rVV10's value. RPBE, without dispersion, has the same sign as r²SCAN+rVV10."}, {"quantity": "reaction energy with all the products on the surface, from the surface before it"}], "states": [{"state": "the path's start", "is": "a minimum", "energy_eV": 0.23, "lengths_Å": {"Si89–C88": 1.93, "C88–W80": 3.24, "N85–W81": 2.27, "O90–W75": 3.66, "O93–W79": 2.19}, "other_bonds_since_the_reactants": "W80–Si89 parted"}, {"state": "the saddle", "is": "a saddle", "energy_eV": 1.02, "lengths_Å": {"Si89–C88": 2.51, "C88–W80": 2.39, "N85–W81": 2.25, "O90–W75": 3.65, "O93–W79": 2.24}, "imaginary_wavenumber_per_cm": 208, "bonded_neighbours_Å": {"W75": "Si89 2.40, 10 W at 2.71 to 3.26", "W79": "O93 2.24, 10 W at 2.67 to 3.26, Si89 2.68", "W80": "C88 2.39, 10 W at 2.70 to 3.27, Si89 2.85", "W81": "N85 2.25, 10 W at 2.70 to 3.18", "N85": "H96 1.01, H97 1.02, C86 1.47, W81 2.25", "C88": "H103 1.09, H102 1.10, C87 1.53, W80 2.39", "Si89": "O90 1.66, O93 1.74, W75 2.40, W79 2.68, W80 2.85, W70 2.97", "O90": "C91 1.43, Si89 1.66", "O93": "C94 1.44, Si89 1.74, W79 2.24"}, "bader_charges_e": {"W75": -0.04, "W79": 0.24, "W80": 0.35, "W81": 0.27, "N85": -1.13, "C88": -0.4, "Si89": 1.38, "O90": -1.4, "O93": -1.39}, "work_function_eV": 2.7, "dipole_e_Å": 1.92, "other_bonds_since_the_reactants": "W70–Si89 formed"}, {"state": "the path's end", "is": "a minimum", "energy_eV": 0.7, "lengths_Å": {"Si89–C88": 3.3, "C88–W80": 2.24, "N85–W81": 2.26, "O90–W75": 3.78, "O93–W79": 2.29}, "bonded_neighbours_Å": {"W75": "Si89 2.46, 10 W at 2.71 to 3.22", "W79": "O93 2.29, 10 W at 2.70 to 3.22, Si89 2.76", "W80": "C88 2.24, 10 W at 2.69 to 3.24", "W81": "N85 2.26, 10 W at 2.69 to 3.18", "N85": "H96 1.01, H97 1.02, C86 1.48, W81 2.26", "C88": "H103 1.09, H102 1.09, C87 1.53, W80 2.24", "Si89": "O90 1.67, O93 1.75, W75 2.46, W70 2.55, W79 2.76", "O90": "C91 1.43, Si89 1.67", "O93": "C94 1.44, Si89 1.75, W79 2.29"}, "bader_charges_e": {"W75": -0.02, "W79": 0.24, "W80": 0.39, "W81": 0.28, "N85": -1.12, "C88": -0.33, "Si89": 1.24, "O90": -1.4, "O93": -1.38}, "work_function_eV": 2.75, "dipole_e_Å": 1.88, "other_bonds_since_the_reactants": "W70–Si89 formed, and W80–Si89 parted"}], "vibrations_at_its_top": {"method": "r²SCAN+rVV10, harmonic, with imaginary wavenumbers written as negative", "moving_atoms": "CH3Si", "zero_point_energy_less_the_reactants_eV": -0.04, "wavenumbers_per_cm": [3093, 3003, 2980, 1456, 1253, 1156, 1131, 998, 745, 574, 506, 452, 393, 281, -171]}, "positions_Å": {"the saddle": "W70 4.61 7.63 12.64; W75 4.40 10.37 12.66; W79 7.20 8.70 12.68; W80 6.87 11.49 12.87; W81 6.73 14.18 12.72; N85 6.71 14.43 14.96; C86 5.64 13.74 15.69; C87 6.11 12.41 16.21; C88 6.99 11.61 15.25; Si89 5.58 9.63 14.61; O90 4.96 9.47 16.15; C91 3.57 9.29 16.42; O93 7.07 8.77 14.92; C94 7.19 7.62 15.77; H96 6.61 15.43 15.07; H97 7.63 14.19 15.32; H102 7.28 10.72 15.82; H103 7.93 12.14 15.14", "the path's end": "W70 4.60 7.59 12.63; W75 4.43 10.40 12.70; W79 7.17 8.72 12.71; W80 6.89 11.52 12.85; W81 6.72 14.19 12.71; N85 6.64 14.43 14.96; C86 5.56 13.70 15.65; C87 6.00 12.29 16.00; C88 7.08 11.75 15.07; Si89 5.21 9.08 14.62; O90 4.62 8.91 16.17; C91 3.22 8.88 16.43; O93 6.89 8.78 14.98; C94 7.26 7.70 15.86; H96 6.51 15.43 15.08; H97 7.55 14.20 15.34; H102 7.28 10.73 15.41; H103 7.99 12.30 15.30"}}], "rates": {"about": "Rates are by transition-state theory, from each named method's energies on r²SCAN+rVV10's structures, with a value for each temperature. The spread is the range of the methods' logarithms. rev-vdW-DF2 and optB88-vdW are close kin, so their agreement shows little. Gases are ideal, with their translation, rigid rotation, symmetry number and spin. Calculated vibrations are r²SCAN+rVV10's harmonic ones, of the whole molecule and of the surface's light atoms that it engages. A small imaginary one counts as real, and any under 50 cm⁻¹ is raised to that. Estimated vibrations come from a rule of ours, which turns a gas's rigid motions into soft vibrations and is fitted to calculated ones, so their prefactors are only typical ones. On 919 calculated states, most of them outside that fit, it misses the free energy's thermal part by 12% on average (about 13-fold in a rate at 280 °C), and by far more with bulky ligands, so it's shifted to match a like calculated state where there is one. “At once” marks a constant over kT/h, about 10¹³ s⁻¹, where this theory fails and no spread is given. A reaction's rate is how fast an unreacted site is converted for good, if that were its only reaction. A product can fall back until its by-product leaves, or until a further step uses it up, which is assumed to take a second. Only the time that a site spends unreacted is counted, so a rate can exceed that step's. Tunnelling, other conformers and a weakly bound molecule's free gliding are left out, so the spread isn't the whole error. These are single steps on an ideal face, and not rates of growth.", "celsius": [150, 250, 350, 450], "reactions": [{"equation": "C₇H₁₈NO₂Si* → C₃H₈N* + C₄H₁₀O₂Si*", "note": "By r²SCAN+rVV10 at 150 °C its product mostly falls back, so its rate rests on the assumed further step, and would be higher if that is quicker, as when its parts move apart on the metal or one of them desorbs.", "vibrations": "calculated and estimated", "over_its_transition_state": {"log10_prefactor_per_second_at_250_C": 13.2, "arrhenius_activation_energy_eV_at_250_C": {"r²SCAN+rVV10": 1.01, "rev-vdW-DF2": 0.95, "optB88-vdW": 1.03}, "log10_rate_constant_per_second": {"r²SCAN+rVV10": [1.2, 3.5, 5.0, 6.1], "rev-vdW-DF2": [1.8, 4.0, 5.5, 6.5], "optB88-vdW": [1.0, 3.3, 4.9, 6.0], "spread": [0.8, 0.7, 0.6, 0.5]}}}]}, "notes_on_the_results": {"doubts": ["In C₇H₁₈NO₂Si* → C₃H₈N* + C₄H₁₀O₂Si* nothing was followed to the gas. Its products lie where the path ended, which may be far above their lowest places. So the molecule may decompose nearly as fast as it crosses that top.", "Its molecules also rest on the face by a fully bonded N, O or S. Scissions at that atom weren't searched, so the layer may go far sooner than this."]}, "run_times": ["r²SCAN+rVV10 relaxation, with the learned potential PET-MAD choosing the steps, 2 runs (158 atoms): 301 to 362 s each on 16 vCPUs (Intel Xeon).", "r²SCAN+rVV10 single point, with a search for lower electronic states, 5 runs (158 atoms): 1,207 to 3,178 s each on 16 vCPUs (AMD EPYC, Intel Xeon).", "search for the step's paths with the learned potential PET-MAD and D3(BJ) (158 atoms): 3,783 s on 32 vCPUs (AMD EPYC).", "r²SCAN+rVV10 search for saddles and their ends in the DFT code, with the learned potential PET-MAD choosing the steps (158 atoms): 3,114 s on 16 vCPUs (AMD EPYC).", "rev-vdW-DF2 single point, with a search for lower electronic states (158 atoms): 880 s on 16 vCPUs (AMD EPYC).", "optB88-vdW single point, with a search for lower electronic states (158 atoms): 618 s on 16 vCPUs (AMD EPYC).", "RPBE single point, with a search for lower electronic states (158 atoms): 804 s on 16 vCPUs (AMD EPYC).", "rev-vdW-DF2 single points on 2 structures in the DFT code, with a search for lower electronic states (158 atoms): 1,194 s on 16 vCPUs (AMD EPYC).", "optB88-vdW single points on 2 structures in the DFT code, with a search for lower electronic states (158 atoms): 2,166 s on 16 vCPUs (Intel Xeon).", "RPBE single points on 2 structures in the DFT code, with a search for lower electronic states (158 atoms): 1,152 s on 16 vCPUs (AMD EPYC).", "r²SCAN+rVV10 force constants by finite differences in the DFT code, 2 runs (158 atoms): 1,583 to 5,758 s each on 16 vCPUs (AMD EPYC, Intel Xeon)."]}